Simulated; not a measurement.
{"formula": "TeSe2", "space_group": "P-3m1", "property": "Seebeck coefficient against doping and temperature", "of": {"carriers": "electrons"}, "method": {"name": "Boltzmann equation at a constant relaxation time, on HSE06's bands with spin–orbit coupling, as our own script fitted them to its levels and r²SCAN's", "program": "The DFT code and BoltzTraP2 26.3.1", "known_error": "In our tests on five undoped semimetals at 300 K, it had the wrong sign in two, and missed the measured coefficients by 8 to 79 μV/K, while it gave another, Fe₂VAl, a false gap of about 1 eV. In later tests with the DFT code on ScAs and WSi₂, whose bands overlap by over 1 eV, it had the right signs, and missed their small coefficients by up to 7 μV/K. In our tests on 16 doped crystals with gaps under 1 eV in r²SCAN, it missed 66 measured coefficients by 20 μV/K in the median, and nine in ten by under 70."}, "notes": ["BoltzTraP2 interpolated the bands from 563 k-points that symmetry leaves distinct, and misses further points near the edges by about 1 meV.", "The undoped values hang on the gap, and the coefficient above all on the assumption that electrons and holes have the same relaxation time.", "Each mass is that of one parabolic band with as many electrons and the same conductivity or Seebeck coefficient. Those are of the electrons alone, and count the undoped crystal's own among them.", "The values without an axis are for grains of all orientations side by side.", "While one sign of carrier conducts, the coefficient depends on how the relaxation time changes with energy, and not on its length. The second set of values has scattering in proportion to the density of states, which in doped crystals missed measurements by more, nearly always falling short, and sometimes had the wrong sign.", "Doping only moves the Fermi level in the static crystal's bands, which is crude at 10²¹ per cm³. Phonon drag and polarons are left out, and whether the crystal can be so doped or so heated isn't calculated.", "The remaining notes are on the crystal's structure and ground state.", "With spin–orbit coupling a gap in r²SCAN+rVV10 is usually too narrow, so it needn't be nearer the real one than the gap without."], "caution": "Some of these results are doubtful; see the notes after them.", "structure": {"cell": {"a": 3.944, "c": 6.107}, "sites": [["Te", "1a", 0, 0, 0], ["Se", "2d", "1/3", "2/3", 0.2727]], "relaxed_in": "r²SCAN+rVV10", "starting_structure": "a calculated one from the Alexandria database"}, "values": {"net_doping_per_cm3": [1e+18, 1e+19, 1e+20, 1e+21], "seebeck_coefficient_microvolt_per_K": {"300 K": [-178, -70, -37, null], "600 K": [-57, -126, -83, null], "900 K": [-10, -80, -127, null]}, "seebeck_coefficient_with_scattering_by_density_of_states_microvolt_per_K": {"300 K": [-112, -18, 9, null], "600 K": [-115, -51, 12, null], "900 K": [-83, -65, 4, null]}, "seebeck_coefficient_by_axis_microvolt_per_K": {"a": {"300 K": [-184, -74, -37, null], "600 K": [-73, -132, -84, null], "900 K": [-27, -93, -128, null]}, "c": {"300 K": [-159, -56, -31, null], "600 K": [-1, -97, -76, null], "900 K": [64, -18, -119, null]}}, "conductivity_over_relaxation_time_1e18_per_ohm_m_s": {"300 K": [0.29, 2.1, 11, null], "600 K": [0.83, 1.9, 11, null], "900 K": [2.4, 2.8, 11, null]}, "conductivity_over_relaxation_time_by_axis_1e18_per_ohm_m_s": {"a": {"300 K": [0.33, 2.5, 15, null], "600 K": [0.98, 2.4, 14, null], "900 K": [2.9, 3.5, 14, null]}, "c": {"300 K": [0.21, 1.2, 4.4, null], "600 K": [0.54, 1.1, 4.4, null], "900 K": [1.4, 1.5, 4.3, null]}}, "undoped_seebeck_coefficient_microvolt_per_K": {"300 K": -98, "600 K": -21, "900 K": 0}, "undoped_seebeck_coefficient_with_scattering_by_density_of_states_microvolt_per_K": {"300 K": -254, "600 K": -125, "900 K": -86}, "undoped_seebeck_coefficient_by_axis_microvolt_per_K": {"a": {"300 K": -122, "600 K": -38, "900 K": -17}, "c": {"300 K": -35, "600 K": 39, "900 K": 74}}, "undoped_conductivity_over_relaxation_time_1e18_per_ohm_m_s": {"300 K": 0.055, "600 K": 0.77, "900 K": 2.4}, "undoped_conductivity_over_relaxation_time_by_axis_1e18_per_ohm_m_s": {"a": {"300 K": 0.059, "600 K": 0.9, "900 K": 2.9}, "c": {"300 K": 0.045, "600 K": 0.51, "900 K": 1.4}}, "undoped_carriers_of_each_sign_per_cm3": {"300 K": 1.4e+17, "600 K": 2.7e+18, "900 K": 1.1e+19}, "fermi_level_above_the_conduction_band_bottom_eV": {"300 K": [0.03, 0.16, 0.42, null], "600 K": [0.04, 0.13, 0.4, null], "900 K": [0.09, 0.13, 0.36, null]}, "conductivity_mass_in_electron_masses": {"300 K": [0.098, 0.14, 0.25, null], "600 K": [0.13, 0.15, 0.26, null], "900 K": [0.18, 0.19, 0.27, null]}, "seebeck_mass_in_electron_masses": {"300 K": [0.082, 0.11, 0.26, null], "600 K": [0.11, 0.13, 0.31, null], "900 K": [0.16, 0.18, 0.36, null]}, "highest_power_factor_over_relaxation_time_1e10_W_per_m_K2_s": {"300 K": 2.5, "600 K": 13, "900 K": 28}, "doping_at_that_power_factor_per_cm3": {"300 K": 2e+20, "600 K": 2e+20, "900 K": 2e+20}, "seebeck_coefficient_at_that_power_factor_microvolt_per_K": {"300 K": -40, "600 K": -85, "900 K": -117}, "with_a_coefficient_of_at_least_100_microvolt_per_K": {"highest_power_factor_over_relaxation_time_1e10_W_per_m_K2_s": {"300 K": 1.1, "600 K": 4.1}, "doping_at_that_power_factor_per_cm3": {"300 K": 4e+18, "600 K": 3e+19}, "seebeck_coefficient_at_that_power_factor_microvolt_per_K": {"300 K": -106, "600 K": -100}}, "gap_of_these_bands_eV": 0.15}, "ground_state": {"method": "r²SCAN+rVV10", "program": "dft", "energy_above_hull_meV_per_atom": 12, "magnetic_order": "none"}, "notes_on_the_results": {"notes": ["The bands are r²SCAN's, corrected by a fit to HSE06's own levels at 62 k-points. Near the edges the fit misses a point that is left out of it by about 7 meV, on average.", "The bands have a gap of 0.15 eV, against a gap of 0.02 eV in r²SCAN with spin–orbit coupling.", "Within 0.3 eV of their bottom, the conduction bands have minima at A (one valley). Valleys with a barrier of under 15 meV between them count as one.", "The undoped crystal's own electrons and holes change the coefficient by 10 μV/K or more up to 10¹⁹ per cm³ at 600 K and up to 10¹⁹ at 900 K, and the second set's often at heavier doping and lower temperature too. Those values hang on the gap, and on giving electrons and holes the same relaxation time.", "A null Seebeck coefficient at one doping is where the Fermi level would lie over 0.5 eV beyond the gap, which wasn't calculated.", "The highest power factor is sought among the dopings of 10¹⁷ to 10²¹ per cm³ that give the coefficient the carriers' own sign, and leave the Fermi level within 0.5 eV of the gap. At 300, 600 and 900 K it is still rising at one of those limits. At 300 and 600 K its coefficient is under 100 μV/K in size, so the carriers' own conduction of heat would leave a poor thermoelectric.", "The remaining notes are on the crystal's structure and ground state.", "The crystal lies 12 meV per atom above another structure of this formula, one from the Materials Project in space group C2, whose strongest bonds, judged by their lengths, form chains.", "In r²SCAN+rVV10, a gap as narrow as this crystal's is often half the real one, or less."]}, "run_times": {"this_property": ["r²SCAN single point, 2 runs (3 atoms): 4 s (144 k-points) and 6 s (450 k-points) on 4 vCPUs (AMD EPYC).", "r²SCAN single point with band energies, 3 runs (3 atoms, 320 k-points): from 5 s (bands at 3 k-points) to 10 s (bands at 190 k-points) on 4 vCPUs (AMD EPYC), summing to 22 s.", "r²SCAN+SOC single point with band energies, 5 runs (3 atoms, 288 k-points): from 16 s (bands at 13 k-points) to 55 s (bands at 111 k-points) on 4 vCPUs (Intel Xeon), summing to 2.2 min.", "r²SCAN+SOC single point with band energies, 2 runs (3 atoms, 288 k-points): 10 s (bands at 255 k-points) and 12 s (bands at 166 k-points) on 16 vCPUs.", "Gaussian-process model of a hybrid's correction to the bands, 3 runs: 1 to 2 s each on 4 vCPUs (AMD EPYC), summing to 4 s.", "HSE06+SOC single point with band energies, 2 runs (3 atoms, 108 k-points, light settings): 66 s (bands at 24 k-points) and 66 s (bands at 19 k-points) on 16 vCPUs (Intel Xeon).", "BoltzTraP2, band interpolation and Boltzmann transport (3 atoms, 4 bands, 563 irreducible k-points): 20 s on 4 vCPUs (AMD EPYC).", "BoltzTraP2, band interpolation and search for valleys (3 atoms, 4 bands, 563 irreducible k-points): 18 s on 4 vCPUs (AMD EPYC).", "Together these used 55 vCPU-minutes."]}}